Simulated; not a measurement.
{"subject": "A step of wet etching: the Si–Si bond of Si(OSiH₃)(SiH₃)(OH)–SiH₃, attacked in water by OH⁻, with 3 further water molecules", "context": "The cluster is a free molecule that stands for one site of silicon with oxygen, with no lattice to hold it. The etchant is met in TMAH, KOH and ammonia baths. Clusters and etchants are crossed systematically, so this needn't be a workable etch, and one step's rate isn't a film's etch rate.", "cluster_smiles": "O[Si:1]([SiH3])(O[SiH3])[SiH3:2]", "etchant_smiles": "[OH-:3]", "numbered_atoms": "1 is the centre, 2 leaves it, and 3 or an atom like it attacks. Protons on N, O, S and halogens are free to move, so the names are of the starting forms.", "total_charge": -1, "method": {"search": "A learned potential (OrbMol-v2), with a correction for the solvent that we fitted to DFT, searched at random for the complexes, intermediates and saddles, with protons passing directly or by way of the other molecules. It kept only paths on which the named etchant breaks the named bond, though a water may bind the centre too, and which leave the cluster's other bonds whole. So an attack by another of the molecules, on another bond or on a capping group may be faster. Most of that search ran on a quicker network that we taught to copy the potential, which then refined the lowest. All structures are closed shells, so no path by way of radicals, or of the solid's own electrons and holes, was searched.", "structures_and_vibrations": "B3LYP-D4 in PySCF, in a C-PCM continuum of water with SMD's radii (but at least 2 Å for metals), then converged the lowest candidates, followed each saddle downhill to both its ends by relaxations in short steps, and gave the vibrations, by differences of its forces. Its basis is def2-SVP on H to F, and def2-TZVP on heavier atoms without the main groups' f functions, with diffuse functions on N, chalcogens and halogens. Every structure, vibration and energy here is from DFT or beyond. ", "energies": "Final energies are single points by PySCF, in the def2-TZVPD basis with density fitting, in SMD's continuum of water at 25 °C, with SMD18's radii for Br and I and at least 2 Å for each metal. Elements past Kr have def2's scalar-relativistic core potentials, and there is no other relativity, no spin–orbit coupling and no counterpoise correction. The second continuum is C-PCM, with 1.2 times the van der Waals radii (1.32 Å for H, and at least 2.4 Å for metals) and no surface tensions. The values in a vacuum are on the same structures. There most ions with two or more negative charges don't bind their last electrons, which only the basis holds in. CCSD(T) is a composite estimate of its basis limit in a vacuum, with ωB97M-V's solvation energy added: Hartree–Fock in quadruple zeta, MP2's correlation extrapolated from triple and quadruple zeta (both by PySCF), and Psi4's DLPNO-CCSD(T) less its local MP2 in triple zeta, with its normal cut-offs, but for a tight one on pairs and looser ones on triples. The bases are jun-cc-pV(n+d)Z for H, B to F and Al to Cl, cc-pwCVnZ for the d block, and aug-cc-pwCVnZ less its highest diffuse shell for the heavier p block, with core potentials from Cu on. The d block's outer cores and the heavier p block's d shells are correlated, and other cores are frozen. On 14 small reactions of ours, the local approximation was 0.014 eV (0.6% of their mean size) from canonical CCSD(T) on average, and at most 0.04 eV (3%), and bound every complex a little too weakly.", "charges_and_bond_orders": "Charges, Wiberg's bond orders (both in intrinsic atomic orbitals) and frontier levels are ωB97M-V's in SMD. Atoms are numbered by their lines in that point's own structure, and angles are in degrees.", "free_energies": "A free energy adds to each method's energy the zero-point and thermal terms of a rigid rotor and harmonic oscillator, with Grimme's free-rotor entropy for soft modes, at 1 mol/L. Each state is the lowest arrangement that was found for it, with no symmetry number or entropy of conformers, so values are for one bond. Changes of conformer and of hydrogen bonds, the moves of protons away from an intermediate's centre or within the reactants' and products' complexes, and a metal's uptake of water are all taken to be fast.", "barriers_and_rates": "The barrier is the largest rise in free energy along the path, from the separate reactants, their complex, or any intermediate that is reached before that rise's top. B3LYP-D4, with estimated thermal terms, judges which minima off the path are so reached. But where such a minimum seemed deep enough to raise the barrier, and its way in lay within about 30 kJ/mol of that top, ωB97M-V at 25 °C settles it for all methods. Every method's barrier is along the path that is lowest by ωB97M-V, which needn't be its own lowest. Rates are Eyring's, with no tunnelling or recrossing. The continuum is that of pure water at 25 °C at every temperature, which is a rough stand-in for a hot or concentrated bath, and its own entropy is counted in the energy. Bringing molecules together costs a gas's entropy here, so a barrier from the separate reactants probably grows too fast with temperature, by roughly 15 kJ/mol in 100 K, and these rates give no reliable activation energy."}, "known_errors": "These calculations missed their check against measurements, in every method. On 31 measured rates of molecules in water, ωB97M-V's barriers are 13 kJ/mol (17%) off on average, which is over a hundredfold in rate. It orders 49 of 53 clearly different pairs of molecules' rates rightly, but its differences are about as far off as the measured ones are large. Against 19 etch rates of Si, Ge and their compounds, each taken as one site's barrier, it's 27 kJ/mol (30%) off, and orders only 16 of 21 clear pairs rightly, so it doesn't predict selectivities. Its 22 activation energies are 30 kJ/mol (51%) too low on average. No molecule tested an oxidation, fluoride's attack on Si, or any bond of Si or Ge but Si–O, and nothing tested HfO₂, ZrO₂, a low-k film or any III–V compound but AlN. For Si–Si and Si–H bonds, ωB97M-V's barriers are 4 kJ/mol (5%) off on average against five etch rates of silicon, in baths with no oxidant. Water's own path also runs in such a bath, so a barrier above water's doesn't mean that this etchant slows the step. In our own tests, three new searches in place of the one, with an earlier and less thorough way of following them up, moved 102 barriers by 4 kJ/mol (6%) on average, 13 of them by over 10, and by at most 26. Converging and vibrating the structures again in a triple-zeta basis on every atom moved 21 smaller cases' barriers by 1.2 kJ/mol (1.4%) on average, and by at most 4. The forces leave out the grid's response. Adding it, on a finer grid, moved 34 structures' free energies by 0.3 kJ/mol on average (0.4% of a typical barrier), and by at most 3.", "separate_reactants": {"about": "The zero of every level is the cluster alone at 1 mol/L, and the etchant together with its waters at 1 mol/L, each in the continuum.", "cluster": {"centre": "Si2", "centre's_charge": 1.07, "centre's_neighbours": [{"atoms": "Si2–Si4", "group": "SiH₃, which leaves", "length_ang": 2.353, "bond_order": 0.93, "charge": 0.34}, {"atoms": "Si2–O1", "group": "OH", "length_ang": 1.662, "bond_order": 0.76, "charge": -0.9, "hydrogen_bonds_accepted": 0, "angle_from_the_leaving_atom": 111}, {"atoms": "Si2–Si3", "group": "SiH₃", "length_ang": 2.353, "bond_order": 0.93, "charge": 0.33, "angle_from_the_leaving_atom": 115}, {"atoms": "Si2–O5", "group": "O(Si)", "length_ang": 1.649, "bond_order": 0.72, "charge": -1.01, "hydrogen_bonds_accepted": 0, "angle_from_the_leaving_atom": 106}], "highest_filled_eV": -9.19, "lowest_empty_eV": 0.792}, "etchant_with_its_waters": {"molecules": "OH⁻ + 3 H₂O", "highest_filled_eV": -9.85}}, "mechanism": "associative: the centre takes a new group, and the bond breaks afterwards", "lowest_path_found": [{"point": "the reactants' complex", "molecules": "Si₄H₉O₂⁻ + 4 H₂O", "free_energy_at_25_C_kJ_per_mol": {"ωB97M-V": -18.8, "PBE0-D3(BJ)": -20.1, "r²SCAN-D4": -23.3, "LC-ωPBE-D3(BJ)": -15.0, "ωB97M-V in C-PCM": -19.2}, "energy_without_thermal_terms_by_ωB97M-V_kJ_per_mol": -85.8, "centre": "Si2", "centre's_charge": 1.08, "centre's_neighbours": [{"atoms": "Si2–Si6", "group": "SiH₃, which leaves", "length_ang": 2.364, "bond_order": 0.9, "charge": 0.28}, {"atoms": "Si2–O1", "group": "O", "length_ang": 1.606, "bond_order": 0.92, "charge": -1.02, "hydrogen_bonds_accepted": 3, "angle_from_the_leaving_atom": 111}, {"atoms": "Si2–Si3", "group": "SiH₃", "length_ang": 2.36, "bond_order": 0.91, "charge": 0.3, "angle_from_the_leaving_atom": 112}, {"atoms": "Si2–O4", "group": "O(Si)", "length_ang": 1.673, "bond_order": 0.67, "charge": -1.02, "hydrogen_bonds_accepted": 0, "angle_from_the_leaving_atom": 106}]}, {"point": "saddle 1", "what": "Between the two ends of its descents, Si2–O7 forms and H27 moves from O7 to O10.", "unstable_mode_per_cm": "754i", "that_mode_mostly_changes": ["O10–H27", "O7–H27"], "free_energy_at_25_C_kJ_per_mol": {"ωB97M-V": 31.7, "PBE0-D3(BJ)": 33.5, "r²SCAN-D4": 22.8, "LC-ωPBE-D3(BJ)": 38.8, "ωB97M-V in C-PCM": 28.4}, "energy_without_thermal_terms_by_ωB97M-V_kJ_per_mol": -36.1, "centre": "Si2", "centre's_charge": 1.09, "centre's_neighbours": [{"atoms": "Si2–Si6", "group": "SiH₃, which leaves", "length_ang": 2.352, "bond_order": 0.91, "charge": 0.32}, {"atoms": "Si2–O1", "group": "OH", "length_ang": 1.651, "bond_order": 0.77, "charge": -0.93, "hydrogen_bonds_accepted": 0, "angle_from_the_leaving_atom": 114}, {"atoms": "Si2–Si3", "group": "SiH₃", "length_ang": 2.349, "bond_order": 0.92, "charge": 0.34, "angle_from_the_leaving_atom": 115}, {"atoms": "Si2–O4", "group": "O(Si)", "length_ang": 1.676, "bond_order": 0.67, "charge": -1.02, "hydrogen_bonds_accepted": 0, "angle_from_the_leaving_atom": 105}, {"atoms": "Si2–O7", "group": "OH₂", "length_ang": 2.796, "bond_order": 0.08, "charge": -0.83, "hydrogen_bonds_accepted": 1, "angle_from_the_leaving_atom": 73}], "other_changing_bonds": [{"atoms": "O7–H27", "length_ang": 1.175, "bond_order": 0.47}, {"atoms": "O10–H27", "length_ang": 1.257, "bond_order": 0.4}], "other_imaginary_modes_counted_as_real_per_cm": ["14i"]}, {"point": "intermediate 1", "what": "an adduct", "molecules": "Si₄H₁₁O₃⁻ + 3 H₂O", "free_energy_at_25_C_kJ_per_mol": {"ωB97M-V": -0.2, "PBE0-D3(BJ)": 8.7, "r²SCAN-D4": 4.4, "LC-ωPBE-D3(BJ)": 7.4, "ωB97M-V in C-PCM": -2.9}, "energy_without_thermal_terms_by_ωB97M-V_kJ_per_mol": -77.2, "centre": "Si2", "centre's_charge": 1.12, "centre's_neighbours": [{"atoms": "Si2–Si6", "group": "SiH₃, which leaves", "length_ang": 2.359, "bond_order": 0.9, "charge": 0.28}, {"atoms": "Si2–O1", "group": "OH", "length_ang": 1.71, "bond_order": 0.67, "charge": -0.88, "hydrogen_bonds_accepted": 1, "angle_from_the_leaving_atom": 120}, {"atoms": "Si2–Si3", "group": "SiH₃", "length_ang": 2.366, "bond_order": 0.89, "charge": 0.28, "angle_from_the_leaving_atom": 122}, {"atoms": "Si2–O4", "group": "O(Si)", "length_ang": 1.818, "bond_order": 0.49, "charge": -1.05, "hydrogen_bonds_accepted": 0, "angle_from_the_leaving_atom": 87}, {"atoms": "Si2–O7", "group": "OH", "length_ang": 1.835, "bond_order": 0.48, "charge": -0.86, "hydrogen_bonds_accepted": 2, "angle_from_the_leaving_atom": 90}], "imaginary_modes_counted_as_real_per_cm": ["72i"]}, {"point": "saddle 2", "what": "Between the two ends of its descents, Si2–Si6 breaks.", "unstable_mode_per_cm": "76i", "that_mode_mostly_changes": ["Si2–Si6"], "free_energy_at_25_C_kJ_per_mol": {"ωB97M-V": 0.3, "PBE0-D3(BJ)": 10.2, "r²SCAN-D4": 6.9, "LC-ωPBE-D3(BJ)": 21.1, "ωB97M-V in C-PCM": -5.4}, "energy_without_thermal_terms_by_ωB97M-V_kJ_per_mol": -70.4, "centre": "Si2", "centre's_charge": 1.4, "centre's_neighbours": [{"atoms": "Si2–Si6", "group": "SiH₃, which leaves", "length_ang": 3.069, "bond_order": 0.32, "charge": -0.18}, {"atoms": "Si2–O1", "group": "OH", "length_ang": 1.674, "bond_order": 0.7, "charge": -0.87, "hydrogen_bonds_accepted": 1, "angle_from_the_leaving_atom": 83}, {"atoms": "Si2–Si3", "group": "SiH₃", "length_ang": 2.321, "bond_order": 0.92, "charge": 0.3, "angle_from_the_leaving_atom": 78}, {"atoms": "Si2–O4", "group": "O(Si)", "length_ang": 1.701, "bond_order": 0.59, "charge": -1.01, "hydrogen_bonds_accepted": 1, "angle_from_the_leaving_atom": 179}, {"atoms": "Si2–O7", "group": "OH", "length_ang": 1.668, "bond_order": 0.72, "charge": -0.9, "hydrogen_bonds_accepted": 0, "angle_from_the_leaving_atom": 84}], "other_imaginary_modes_counted_as_real_per_cm": ["4i"]}, {"point": "intermediate 2", "what": "an intermediate with the bond broken and a new group on the centre", "molecules": "Si₃H₈O₃ + SiH₃⁻ + 3 H₂O", "free_energy_at_25_C_kJ_per_mol": {"ωB97M-V": -24.2, "PBE0-D3(BJ)": -16.2, "r²SCAN-D4": -22.9, "LC-ωPBE-D3(BJ)": -0.1, "ωB97M-V in C-PCM": -32.2}, "energy_without_thermal_terms_by_ωB97M-V_kJ_per_mol": -90.9, "centre": "Si2", "centre's_charge": 1.52, "centre's_neighbours": [{"atoms": "Si2–Si6", "group": "SiH₃, which leaves", "length_ang": 4.233, "bond_order": 0, "charge": -0.26}, {"atoms": "Si2–O1", "group": "OH", "length_ang": 1.647, "bond_order": 0.74, "charge": -0.91, "hydrogen_bonds_accepted": 1, "angle_from_the_leaving_atom": 43}, {"atoms": "Si2–Si3", "group": "SiH₃", "length_ang": 2.338, "bond_order": 0.91, "charge": 0.31, "angle_from_the_leaving_atom": 105}, {"atoms": "Si2–O4", "group": "O(Si)", "length_ang": 1.642, "bond_order": 0.71, "charge": -1.02, "hydrogen_bonds_accepted": 0, "angle_from_the_leaving_atom": 142}, {"atoms": "Si2–O9", "group": "OH", "length_ang": 1.636, "bond_order": 0.79, "charge": -0.94, "hydrogen_bonds_accepted": 0, "angle_from_the_leaving_atom": 75}]}, {"point": "saddle 3", "what": "Between the two ends of its descents, H11 moves from O1 to Si6.", "unstable_mode_per_cm": "1047i", "that_mode_mostly_changes": ["O1–H11", "Si6–H11"], "free_energy_at_25_C_kJ_per_mol": {"ωB97M-V": -18.4, "PBE0-D3(BJ)": -14.4, "r²SCAN-D4": -27.0, "LC-ωPBE-D3(BJ)": 0.8, "ωB97M-V in C-PCM": -25.1}, "energy_without_thermal_terms_by_ωB97M-V_kJ_per_mol": -78.5, "centre": "Si2", "centre's_charge": 1.51, "centre's_neighbours": [{"atoms": "Si2–Si6", "group": "SiH₃, which leaves", "length_ang": 4.133, "bond_order": 0, "charge": -0.04}, {"atoms": "Si2–O1", "group": "OH", "length_ang": 1.625, "bond_order": 0.81, "charge": -0.97, "hydrogen_bonds_accepted": 1, "angle_from_the_leaving_atom": 40}, {"atoms": "Si2–Si3", "group": "SiH₃", "length_ang": 2.341, "bond_order": 0.9, "charge": 0.3, "angle_from_the_leaving_atom": 113}, {"atoms": "Si2–O4", "group": "O(Si)", "length_ang": 1.653, "bond_order": 0.69, "charge": -1.02, "hydrogen_bonds_accepted": 0, "angle_from_the_leaving_atom": 136}, {"atoms": "Si2–O9", "group": "OH", "length_ang": 1.646, "bond_order": 0.77, "charge": -0.94, "hydrogen_bonds_accepted": 0, "angle_from_the_leaving_atom": 75}], "other_changing_bonds": [{"atoms": "O1–H11", "length_ang": 1.194, "bond_order": 0.43}, {"atoms": "Si6–H11", "length_ang": 1.885, "bond_order": 0.5}]}, {"point": "the products' complex", "molecules": "Si₃H₇O₃⁻ + SiH₄ + 3 H₂O", "free_energy_at_25_C_kJ_per_mol": {"ωB97M-V": -128.8, "PBE0-D3(BJ)": -106.9, "r²SCAN-D4": -124.4, "LC-ωPBE-D3(BJ)": -111.7, "ωB97M-V in C-PCM": -130.1}, "energy_without_thermal_terms_by_ωB97M-V_kJ_per_mol": -190.2, "centre": "Si2", "centre's_charge": 1.52, "centre's_neighbours": [{"atoms": "Si2–Si6", "group": "SiH₄, which leaves", "length_ang": 4.14, "bond_order": 0, "charge": 0.56}, {"atoms": "Si2–O1", "group": "OH", "length_ang": 1.661, "bond_order": 0.71, "charge": -0.95, "hydrogen_bonds_accepted": 0}, {"atoms": "Si2–Si3", "group": "SiH₃", "length_ang": 2.351, "bond_order": 0.86, "charge": 0.25}, {"atoms": "Si2–O4", "group": "O(Si)", "length_ang": 1.665, "bond_order": 0.66, "charge": -1.03, "hydrogen_bonds_accepted": 0}, {"atoms": "Si2–O7", "group": "O", "length_ang": 1.589, "bond_order": 0.97, "charge": -1.07, "hydrogen_bonds_accepted": 2}]}], "barrier": {"at_25_C_kJ_per_mol": {"ωB97M-V": 50.5, "PBE0-D3(BJ)": 53.6, "r²SCAN-D4": 46.1, "LC-ωPBE-D3(BJ)": 53.9, "ωB97M-V in C-PCM": 47.5}, "range_over_the_methods_kJ_per_mol": 7.8, "that_range_as_percent_of_ωB97M-V's_barrier": 15, "by_ωB97M-V_it_runs": "from the reactants' complex to saddle 1", "its_parts_by_ωB97M-V_kJ_per_mol": {"energy_in_a_vacuum": 38.5, "the_continuum": 11.2, "zero_point_energy": -7.5, "thermal_enthalpy": -6.6, "minus_T_times_entropy": 14.9}, "the_same_rise_by_the_structures'_B3LYP-D4_kJ_per_mol": 57.9}, "rates": [{"celsius": 25, "barrier_by_ωB97M-V_kJ_per_mol": 50.5, "log10_of_the_rate_per_second_with_1_mol_per_L_of_etchant": {"ωB97M-V": 4.0, "PBE0-D3(BJ)": 3.4, "r²SCAN-D4": 4.7, "LC-ωPBE-D3(BJ)": 3.4, "ωB97M-V in C-PCM": 4.5}, "log10_of_the_dilute_rate_constant_from_the_separate_reactants_by_ωB97M-V_L_per_mol_s": 7.2}, {"celsius": 80, "barrier_by_ωB97M-V_kJ_per_mol": 52.2, "log10_of_the_rate_per_second_with_1_mol_per_L_of_etchant": {"ωB97M-V": 5.1, "PBE0-D3(BJ)": 4.7, "r²SCAN-D4": 5.8, "LC-ωPBE-D3(BJ)": 4.6, "ωB97M-V in C-PCM": 5.6}}], "net_reaction": {"about": "That bond's reaction with the neutral reagent, between separate molecules in the continuum with no explicit water, each at 1 mol/L but for water, which is pure. Against eight measured equilibria, ωB97M-V's net reactions are 28 kJ/mol (109%) too favourable for the four in which HF replaces a borate's OH, and 6 (47%) off on average for the rest.", "smiles": "O + O[Si]([SiH3])([SiH3])O[SiH3] >> O[Si](O)([SiH3])O[SiH3] + [SiH4]", "free_energy_at_25_C_kJ_per_mol": {"ωB97M-V": -128.5, "PBE0-D3(BJ)": -106.6, "r²SCAN-D4": -122.4, "LC-ωPBE-D3(BJ)": -113.3, "CCSD(T)": -123.3, "ωB97M-V in C-PCM": -133.1}, "energy_without_thermal_terms_by_ωB97M-V_kJ_per_mol": -113.0}, "starts_in_the_search": 9285, "series": ["Si(SiH₃)(OH)R–SiH₃, in which what changes is the group R on the centre", "Si(OSiH₃)(SiH₃)(OH)–SiH₃ with each etchant"], "structures_ang": {"the separate cluster": ["O 1.835 -0.518 0.989", "Si 0.522 0.165 0.232", "Si 0.935 -0.160 -2.062", "Si 0.239 2.407 0.884", "O -0.864 -0.613 0.672", "Si -1.834 -1.936 0.521", "H 1.948 -0.393 1.944", "H -0.222 0.324 -2.860", "H 2.146 0.598 -2.476", "H 1.149 -1.601 -2.360", "H 1.430 3.215 0.508", "H 0.049 2.498 2.357", "H -0.956 2.988 0.215", "H -3.223 -1.529 0.833", "H -1.396 -2.989 1.469", "H -1.759 -2.456 -0.867"], "the reactants' complex": ["O 0.650 0.614 -0.094", "Si -0.657 0.436 0.823", "Si -0.176 0.739 3.114", "O -1.277 -1.115 0.723", "Si -1.512 -2.335 -0.352", "Si -2.394 1.869 0.105", "O 2.351 -1.433 -0.259", "O 2.674 2.111 0.801", "O 0.308 0.789 -2.712", "O 1.614 -1.693 -2.963", "H 1.704 -0.676 -0.147", "H 0.204 2.149 3.407", "H -1.346 0.410 3.977", "H 0.957 -0.129 3.546", "H -2.712 -3.099 0.066", "H -1.724 -1.797 -1.719", "H -0.339 -3.243 -0.365", "H -2.792 1.566 -1.301", "H -1.978 3.300 0.149", "H -3.618 1.740 0.947", "H 2.001 -2.144 0.299", "H 1.916 1.552 0.468", "H 3.342 1.471 1.084", "H -0.648 0.734 -2.859", "H 0.415 0.755 -1.713", "H 1.113 -0.847 -2.995", "H 1.923 -1.724 -2.030"], "saddle 1": ["O 0.946 -0.445 1.035", "Si 0.904 0.556 -0.278", "Si 0.843 -0.540 -2.354", "O 2.429 1.250 -0.232", "Si 3.543 1.746 0.869", "Si -0.604 2.347 -0.060", "O -1.661 -0.497 -0.640", "O -1.001 -2.002 2.062", "O -1.493 -3.151 -0.492", "O -2.980 -0.374 1.395", "H 0.175 -0.989 1.351", "H 2.134 -0.368 -3.085", "H 0.627 -2.005 -2.213", "H -0.222 0.006 -3.238", "H 2.896 2.524 1.958", "H 4.528 2.606 0.172", "H 4.247 0.584 1.467", "H 0.130 3.630 0.164", "H -1.534 2.187 1.089", "H -1.416 2.533 -1.293", "H -2.147 -0.119 -1.384", "H -1.101 -2.622 1.309", "H -1.784 -1.381 1.937", "H -0.704 -3.441 -0.972", "H -1.549 -2.164 -0.660", "H -2.877 0.509 1.776", "H -2.330 -0.378 0.319"], "intermediate 1": ["O 1.985 -0.161 0.699", "Si 0.562 0.319 -0.118", "Si 0.187 2.642 -0.366", "O 1.446 0.173 -1.699", "Si 1.315 0.612 -3.255", "Si -0.949 -1.299 -0.932", "O -0.319 0.349 1.493", "O -0.884 -1.906 2.862", "O -2.940 1.101 1.482", "O 1.699 -2.639 1.989", "H 2.724 -0.245 0.076", "H 1.084 3.319 -1.350", "H -1.208 2.928 -0.817", "H 0.349 3.368 0.930", "H 2.517 1.372 -3.699", "H 0.124 1.476 -3.493", "H 1.186 -0.580 -4.139", "H -2.114 -1.670 -0.077", "H -0.218 -2.570 -1.223", "H -1.513 -0.856 -2.243", "H 0.117 0.898 2.165", "H -1.632 -2.340 2.426", "H -0.729 -1.071 2.342", "H -1.992 0.813 1.482", "H -3.443 0.281 1.591", "H 1.861 -1.780 1.539", "H 0.787 -2.535 2.337"], "saddle 2": ["O -0.201 -1.422 -0.229", "Si -0.909 -0.041 0.398", "Si -2.228 1.235 -1.024", "O 0.528 0.867 0.485", "Si 1.494 1.435 1.694", "Si -3.464 -1.734 0.244", "O -1.228 -0.047 2.034", "O 2.480 -2.117 0.279", "O 1.679 1.116 -2.015", "O 3.947 -0.146 -1.103", "H -0.822 -2.143 -0.411", "H -2.611 0.439 -2.221", "H -1.573 2.486 -1.527", "H -3.469 1.654 -0.320", "H 2.682 2.048 1.055", "H 0.787 2.467 2.492", "H 1.933 0.345 2.598", "H -4.114 -2.127 1.563", "H -3.254 -3.128 -0.331", "H -4.711 -1.348 -0.527", "H -2.042 -0.516 2.273", "H 1.547 -1.871 0.105", "H 3.008 -1.433 -0.187", "H 3.192 0.372 -1.475", "H 1.221 1.101 -1.144", "H 4.365 0.451 -0.465", "H 1.762 2.055 -2.239"], "intermediate 2": ["O -0.820 -0.933 -0.427", "Si 0.311 -0.202 -1.376", "Si 0.779 -1.422 -3.314", "O -0.367 1.226 -1.822", "Si -0.497 2.851 -1.608", "Si 0.302 -3.066 1.740", "O -2.456 0.803 0.919", "O 1.635 0.343 2.071", "O 1.713 0.032 -0.569", "O -0.504 2.012 2.399", "H -0.507 -1.672 0.219", "H 1.797 -0.731 -4.153", "H 1.301 -2.771 -2.968", "H -0.451 -1.597 -4.133", "H 0.174 3.266 -0.352", "H -1.932 3.213 -1.546", "H 0.135 3.545 -2.756", "H 1.425 -4.045 1.410", "H -0.476 -3.972 2.689", "H 1.063 -2.299 2.830", "H -3.082 0.302 1.463", "H 0.853 0.931 2.232", "H 1.365 -0.538 2.393", "H 1.695 0.163 0.425", "H -1.241 1.606 1.874", "H -1.931 0.123 0.431", "H -0.286 2.831 1.928"], "saddle 3": ["O -0.905 -1.041 -0.303", "Si 0.200 -0.442 -1.333", "Si 0.389 -1.705 -3.296", "O -0.286 1.074 -1.779", "Si -0.103 2.696 -1.617", "Si 0.001 -2.773 2.074", "O -2.357 0.799 1.021", "O 1.839 0.446 1.894", "O 1.702 -0.367 -0.665", "O -0.306 2.094 2.258", "H -0.560 -1.744 0.599", "H 1.406 -1.140 -4.227", "H 0.782 -3.109 -2.993", "H -0.910 -1.747 -4.022", "H 1.074 3.009 -0.768", "H -1.319 3.274 -0.995", "H 0.086 3.298 -2.959", "H -0.990 -3.235 3.123", "H 1.013 -2.079 2.976", "H 0.744 -4.068 1.818", "H -1.864 0.117 0.488", "H 1.072 1.059 2.033", "H 1.598 -0.361 2.383", "H 1.776 -0.058 0.281", "H -1.078 1.686 1.785", "H -2.813 1.350 0.368", "H -0.192 2.969 1.858"], "the products' complex": ["O -1.072 -0.990 1.088", "Si -1.039 0.419 0.210", "Si -3.214 1.310 0.167", "O -0.159 1.464 1.161", "Si 0.501 1.644 2.651", "Si 2.975 -0.580 0.036", "O -0.427 0.278 -1.250", "O -1.060 -3.327 -0.332", "O 0.043 -1.992 -2.410", "O 1.099 2.192 -2.239", "H -1.121 -1.845 0.591", "H -3.788 1.501 1.531", "H -4.162 0.427 -0.574", "H -3.261 2.642 -0.504", "H 1.445 0.542 2.961", "H -0.558 1.667 3.693", "H 1.236 2.932 2.679", "H 4.326 -0.946 0.533", "H 2.881 -0.927 -1.404", "H 1.954 -1.332 0.798", "H 2.774 0.878 0.212", "H -1.940 -3.630 -0.605", "H -0.652 -2.940 -1.152", "H 1.005 -2.098 -2.451", "H -0.108 -1.090 -1.966", "H 1.799 2.333 -1.585", "H 0.523 1.470 -1.839"]}, "run_times": ["search by a learned potential (OrbMol-v2) plus a model of solvation (27 atoms): 923 s on 32 vCPUs (AMD EPYC).", "convergence of saddles, with the descents to their ends, by B3LYP-D4 in C-PCM water, in PySCF, 3 runs (27 atoms): 669 to 815 s each on 8 vCPUs (AMD EPYC).", "relaxation of the lowest candidates by B3LYP-D4 in C-PCM water, in PySCF, 6 runs (27 atoms): 52 to 584 s each on 8 vCPUs (AMD EPYC, Intel Xeon).", "vibrations by B3LYP-D4 in C-PCM water, in PySCF, 9 runs (14 to 27 atoms): 86 to 1,158 s each on 16 vCPUs (AMD EPYC, Intel Xeon).", "search by a learned potential (OrbMol-v2) plus a model of solvation, 3 runs (11 to 16 atoms): 126 to 298 s each on 16 vCPUs (AMD EPYC).", "relaxation of the lowest candidates by B3LYP-D4 in C-PCM water, in PySCF, 5 runs (3 to 16 atoms): 15 to 224 s each on 4 vCPUs (AMD EPYC).", "vibrations by B3LYP-D4 in C-PCM water, in PySCF, 3 runs (3 to 11 atoms): 7 to 101 s each on 4 vCPUs (AMD EPYC).", "search by a learned potential (OrbMol-v2) plus a model of solvation, 2 runs (3 to 5 atoms): 10 to 16 s each on 4 vCPUs (AMD EPYC).", "def2-TZVPD single points in PySCF, in four functionals in SMD water, and in ωB97M-V also in C-PCM and a vacuum, 12 runs (3 to 27 atoms): 18 to 1,060 s each on 4 vCPUs (AMD EPYC, Intel Xeon)."]}